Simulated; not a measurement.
{"formula": "Y5Ga2Ge", "space_group": "I4/mcm", "property": "plasma frequency and Fermi velocity", "method": {"name": "r²SCAN", "program": "The DFT code and BoltzTraP2 26.3.1", "known_error": "In our tests on 28 metals, its plasma frequencies missed the measured ones by 13% in the median and were mostly too high, most of all in the magnets Fe and FeSn, at 1.7 and 2.6 times the measured."}, "notes": ["BoltzTraP2 interpolated the bands from 148 irreducible k-points. The sums over the Fermi surface are at 300 K, without spin–orbit coupling. The plasma frequency is Drude's, unscreened. All electrons are taken to have one mean free path λ, which isn't calculated. Correlations that make electrons heavier are left out."], "structure": {"cell": {"a": 7.697, "c": 13.699}, "sites": [["Y", "4c", 0, 0, 0], ["Y", "16l", 0.167, 0.667, 0.1472], ["Ga", "8h", 0.3749, 0.8749, 0], ["Ge", "4a", 0, 0, 0.25]], "relaxed_in": "r²SCAN", "starting_structure": "a calculated one from the Alexandria database"}, "values": {"plasma_frequency_eV": 1.67, "rms_fermi_velocity_1e5_m_per_s": 1.82, "resistivity_times_mean_free_path_1e-16_ohm_m2": 35.7, "lowest_plasma_frequency_eV": 1.48, "highest_plasma_frequency_eV": 1.76, "resistivity_times_mean_free_path_along_best_axis_1e-16_ohm_m2": 32.1, "resistivity_times_mean_free_path_along_worst_axis_1e-16_ohm_m2": 46.0}, "ground_state": {"method": "r²SCAN", "program": "dft", "energy_above_hull_meV_per_atom": 38, "magnetic_order": "none"}, "notes_on_the_results": {"notes": ["The plasma frequency is 1.76 eV in the ab plane and 1.48 along c, with a root mean square of 1.67. On their own k-mesh, these sums have 0.82 states per eV and atom at the Fermi level.", "The resistivity times λ is 32.1 × 10⁻¹⁶ Ω m² in the ab plane and 46.0 along c, with a harmonic mean of 35.7."]}, "run_times": {"this_property": ["r²SCAN single point with band energies, 5 runs (16 atoms, 5×5×5 k-mesh): from 10 s (bands at 66 k-points) to 49 s (bands at 320 k-points) on 16 vCPUs, summing to 2.4 min.", "BoltzTraP2, band interpolation and Boltzmann transport, 3 runs (16 atoms): from 3 s (11 bands, 27 irreducible k-points) to 4 s (12 bands, 148 irreducible k-points) on 4 vCPUs (AMD EPYC), summing to 10 s.", "Together these used 40 vCPU-minutes."]}}